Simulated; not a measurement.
{"formula": "LaIrP", "space_group": "I4_1md", "property": "electron–phonon coupling and superconductivity", "method": {"name": "Harmonic phonons and their coupling to the electrons by linear response in PBEsol, with spin–orbit coupling, and then the isotropic Eliashberg equations, with an assumed μ* of 0.13, the conventional value (arXiv:cond-mat/9604124), which we take at the phonons' root mean square energy", "program": "dft", "known_error": "In our tests on 11 heavy superconductors it gave 0.4 to 3.4 times the measured transition temperatures, and typically 0.8 times."}, "notes": ["The mesh of phonons stands for a supercell 11 Å wide. The electrons' smearing of 0.4 eV, with which the phonons were calculated, can hide a weak charge-density wave. For the sums over the Fermi surface, the phonons and their coupling were interpolated onto a much denser mesh.", "Our own script gets the gap at 0 K, which is Δ and not 2Δ, from the isotropic transition by Mitrović's fit, the coherence length from that gap, and the penetration depth from λ and the plasma energy, as means over directions for a crystal without defects.", "It's in PBEsol since we don't run r²SCAN's linear response with spin–orbit coupling.", "The remaining notes are on the crystal's structure and ground state.", "A real form can lie above another if it is made at high pressure or temperature. DFT can also misrank two forms, as r²SCAN puts rutile above anatase, and hcp Co above bcc."], "caution": "Some of these results are doubtful; see the notes after them.", "structure": {"cell": {"a": 4.161, "c": 14.307}, "sites": [["La", "4a", 0, 0, 0], ["Ir", "4a", 0, 0, 0.4115], ["P", "4a", 0, 0, 0.5788]], "relaxed_in": "r²SCAN", "starting_structure": "a calculated one from the Materials Project"}, "values": {"electron_phonon_coupling_lambda": 0.9, "lambda_by_the_element_that_moves": {"La": 0.28, "Ir": 0.38, "P": 0.23}, "three_lowest_branches_share_of_lambda_percent": 29, "most_strongly_coupled_share_of_the_zone_that_gives_half_of_lambda_percent": 43, "superconducting_temperature_K": 6.8, "superconducting_temperature_at_other_mu_star_K": {"0.10": 8.5, "0.16": 5.4}, "superconducting_temperature_anisotropic_K": 7.0, "superconducting_temperature_by_mcmillans_formula_K": 7.2, "superconducting_temperature_by_allen_and_dynes_formula_K": 7.6, "superconducting_gap_meV": 1.1, "gap_spread_percent": 34, "london_penetration_depth_nm": 95, "coherence_length_nm": 32, "sommerfeld_coefficient_with_phonon_enhancement_mJ_per_K2_per_mol_of_formula_units": 8.3, "states_of_both_spins_at_fermi_level_per_eV_per_atom": 0.62, "plasma_energy_eV": 2.9, "root_mean_square_fermi_speed_1e6_m_per_s": 0.32, "coupling_weighted_logarithmic_mean_phonon_energy_meV": 13, "coupling_weighted_root_mean_square_phonon_energy_meV": 17, "lambda_times_mean_square_phonon_energy_meV2": 270, "phonon_energy_below_which_half_of_lambda_lies_meV": 12, "highest_phonon_energy_meV": 43}, "measured": ["Measured: electron–phonon coupling constant 0.67.", "Measured: electron–phonon coupling constant 0.67 (by McMillan's formula, review quoting the group's 2014 measurements).", "Measured: superconducting temperature 5.3 K."], "ground_state": {"method": "r²SCAN", "program": "dft", "energy_above_hull_meV_per_atom": 36, "magnetic_order": "none"}, "notes_on_the_results": {"notes": ["The values aren't for the structure given, but for the one to which it relaxes again in PBEsol without spin–orbit coupling, where its volume is 2.8% smaller.", "The anisotropic transition temperature is from equations that let the gap vary over the Fermi surface, and follow the density of states away from the Fermi level. At a quarter of that temperature, the middle 90% of the states at the Fermi level have gaps of 0.95 to 1.33 meV, a spread of 34% of their mean.", "With an eighth of the points on the mesh for the Fermi surface, λ comes out within 1%, and the transition within 0.1 K. The full mesh's density of states is within 3% of the converged one. The phonons' own mesh wasn't refined. The phonons were calculated directly at none of the wavevectors that would double the primitive cell, so an instability there could be missed.", "The remaining notes are on the crystal's structure and ground state.", "The crystal lies 36 meV per atom above another structure of this formula, one from Alexandria in space group P2_13."]}, "run_times": {"this_property": ["PBEsol single point, 2 runs (6 atoms): 6 s (72 k-points) and 14 s (800 k-points) on 4 vCPUs (Intel Xeon).", "PBEsol relaxation (6 atoms, 400 k-points, 5 steps): 20 s on 4 vCPUs (Intel Xeon).", "PBEsol+SOC DFPT electron–phonon coupling with its ground state, Boltzmann resistivity and Eliashberg equations (6 atoms, 243 k-points, 9-point q-mesh, 4,608-point fine k- and q-mesh): 45 min on 60 vCPUs (Intel Xeon).", "Together these used 45 vCPU-hours."]}}